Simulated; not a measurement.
{"property": "segregation of a dopant, solute or vacancy to a planar fault", "host": "Os", "host_structure": "hcp", "fault": "I2 stacking fault on (0 0 0 1)", "guest": "Ta on a site of Os", "series": ["Guests on sites of Os at the I2 stacking fault on (0 0 0 1) in hcp Os"], "definition": "A segregation energy is that of the cell with the guest at a site, less that with it at the reference, 11.9 Å from the fault's middle. A negative one means that the fault binds the guest.", "method": "r²SCAN, with plane waves and PAW, in a fixed periodic cell of 144 sites, in which the faults lie 26 Å apart and the guest 9.5 Å from its images. The learned potential PET-MAD, which knows no charge, relaxed 15 starts, with the guest or its neighbours pushed off each site. r²SCAN relaxed every atom, from each ideal site, keeping each start's symmetry. The plane waves faded out smoothly about a cutoff of 540 eV, with Gaussian smearing of 0.2 eV, and energies are taken to zero width. It was relaxed on 4×4×1 k-points, and its energy is on 7×7×2. The DFT code's search for lower electronic states ran on each final structure, on the coarser mesh, and included magnetic ones. PBEsol and RPBE repeated the main sites as single points on r²SCAN's structures, at 330 and 330 eV. The structures were scaled by 0.997 for PBEsol and 1.010 for RPBE, which brings the pure host to that functional's own volume. There is no spin–orbit coupling, and no vibration or temperature. Neighbours are listed out to 3.26 Å, or to 1.22 times the nearest one's distance if that is more.", "known_errors": "No segregation energy has been checked directly. The changes that they imply in an intrinsic fault's energy missed their check against four measured alloys of Cu and Ag, with 5 to 10% of solute: all fell, as measured, but the median error was 75% (8 mJ/m²), and the three of Cu fell too far. Wider or longer cells, or denser k-meshes, moved the energies of ten substitutional solutes in nonmagnetic elemental metals by 0.005 eV (5%) on average, and at most by 0.02. Larger cells weren't tried in compounds. A search with three times the starts and no symmetry changed one of 13 cases drawn at random, none of them an interstitial, by over 0.01 eV. That was Ni in TiN, by 0.06, which can leave its site in several directions. A metal's expansion is an estimate, corrected by the finer mesh's stress and a guessed stiffness, and can differ by 0.05 Å from its relaxed structure's.", "segregation_energy_on_the_site_nearest_the_fault's_middle_eV": {"r2SCAN": -0.318, "PBEsol": -0.291, "RPBE": -0.295}, "agreement": "The methods agree on the sign. They span 0.027, or 9% of their mean size.", "sites": [{"height_ang": -1.13, "segregation_energy_eV": {"r2SCAN": -0.318, "PBEsol": -0.291, "RPBE": -0.295}, "r2SCAN": {"without_the_guest": {"stacking": "cubic", "neighbours_ang": "3 Os at 2.678, 6 Os at 2.738, 3 Os at 2.753", "bader_charge_e": -0.02}, "neighbours_ang": "1 Os at 2.724, 2 Os at 2.729, 2 Os at 2.768, 1 Os at 2.773, 4 Os at 2.781, 2 Os at 2.785", "move_off_the_site_ang": 0.04, "bader_charge_e": 1.53, "segregation_on_the_coarser_mesh_eV": -0.314}}, {"height_ang": -3.29, "segregation_energy_eV": {"r2SCAN": -0.035, "PBEsol": -0.027, "RPBE": -0.035}, "r2SCAN": {"without_the_guest": {"stacking": "hexagonal", "neighbours_ang": "3 Os at 2.661, 3 Os at 2.678, 6 Os at 2.738", "bader_charge_e": 0.02}, "neighbours_ang": "3 Os at 2.710, 3 Os at 2.722, 6 Os at 2.757", "move_off_the_site_ang": 0.02, "bader_charge_e": 1.55, "segregation_on_the_coarser_mesh_eV": -0.055}}, {"height_ang": -5.43, "segregation_energy_eV": {"r2SCAN": -0.001}, "r2SCAN": {"without_the_guest": {"stacking": "hexagonal", "neighbours_ang": "3 Os at 2.661, 3 Os at 2.684, 6 Os at 2.738", "bader_charge_e": 0.0}, "neighbours_ang": "3 Os at 2.689, 3 Os at 2.720, 6 Os at 2.760", "move_off_the_site_ang": 0.0, "bader_charge_e": 1.54, "segregation_on_the_coarser_mesh_eV": -0.013}}, {"height_ang": -9.76, "segregation_energy_eV": {"r2SCAN": 0.016}, "r2SCAN": {"without_the_guest": {"stacking": "hexagonal", "neighbours_ang": "6 Os at 2.675, 6 Os at 2.738", "bader_charge_e": 0.0}, "neighbours_ang": "6 Os at 2.708, 6 Os at 2.760", "move_off_the_site_ang": 0.0, "bader_charge_e": 1.54, "segregation_on_the_coarser_mesh_eV": 0.012}}, {"height_ang": -11.91, "role": "the reference", "stands_at_eV": 0.0, "r2SCAN": {"without_the_guest": {"stacking": "hexagonal", "neighbours_ang": "3 Os at 2.673, 3 Os at 2.678, 6 Os at 2.738", "bader_charge_e": 0.0}, "neighbours_ang": "3 Os at 2.704, 3 Os at 2.713, 6 Os at 2.760", "move_off_the_site_ang": 0.0, "bader_charge_e": 1.54}}], "change_in_the_fault's_energy_for_each_percent_of_those_sites_mJ_per_m2": {"about": "It's an estimate for dilute guests spread at random, with no segregation. One part sums the energies on the 6 atomic planes of Os nearest the fault, and is uncertain by about 2.4, from the reference alone. The other is from the fault's own stress, as each per cent changes the lattice by +0.081%, taken as alike along all axes.", "r2SCAN": -13.3, "its_parts": {"from_the_sites": -17.4, "from_the_lattice": 4.2}}, "relaxation_volume_at_the_reference_from_the_cell's_pressure_r2SCAN_ang3": 3.4, "clean_fault_r2SCAN": {"energy_mJ_per_m2": 810, "expansion_along_the_normal_ang": 0.08, "volume_for_each_site_ang3": 14.06}, "perfect_crystal_r2SCAN": {"space_group": "P6_3/mmc (194)", "unstrained_cell_to_which_the_indices_refer": {"a_ang": 2.738, "b_ang": 2.738, "c_ang": 4.318, "alpha": 90.0, "beta": 90.0, "gamma": 120.0}, "bulk_modulus_at_fixed_shape_and_sites_GPa": 427}, "structures_r2SCAN": {"about": "The atoms are those nearest the guest, in Å from it, with z along the fault's normal.", "cell_ang": [[8.214, -4.743, 0.0], [0.0, 9.485, 0.0], [-1.369, -0.79, 25.987]], "at_a_height_of_-1.13_ang": ["Ta 0.000 0.000 0.000", "Os -1.370 -0.791 -2.218", "Os 0.007 1.594 -2.215", "Os 1.384 -0.791 -2.215", "Os 0.012 -1.614 2.248", "Os -1.392 0.818 2.248", "Os 1.409 0.813 2.246", "Os -1.396 -2.404 -0.034", "Os -2.780 -0.007 -0.034", "Os 1.403 -2.403 -0.033", "Os -1.380 2.416 -0.033", "Os 1.385 2.416 -0.033", "Os 2.784 -0.009 -0.033", "Os 0.007 -3.147 -2.193", "Os -2.722 1.579 -2.193", "Os -2.719 -1.570 2.217", "Os 2.736 1.580 -2.194", "Os 2.736 -1.571 2.214", "Os 0.007 3.155 2.214", "Os 0.006 0.004 -4.336", "Os -1.364 -0.788 4.386", "Os 0.005 1.584 4.387", "Os 1.375 -0.788 4.387", "Os -1.337 -3.933 2.224", "Os -4.075 0.809 2.224", "Os 1.358 -3.935 2.221", "Os -2.728 3.144 2.221", "Os -1.362 3.956 -2.207", "Os 2.745 -3.158 -2.207", "Os -4.099 -2.367 -0.040"], "at_the_reference": ["Ta 0.000 0.000 0.000", "Os 0.001 -1.599 2.180", "Os -1.384 0.800 2.180", "Os 1.385 0.800 2.182", "Os 0.002 -1.597 -2.192", "Os -1.382 0.800 -2.192", "Os 1.385 0.800 -2.193", "Os -1.386 -2.385 -0.004", "Os -2.759 -0.008 -0.004", "Os 1.373 2.395 -0.003", "Os 2.761 -0.009 -0.003", "Os 1.390 -2.386 -0.003", "Os -1.371 2.397 -0.003", "Os -2.734 -1.579 2.152", "Os 2.735 -1.579 2.152", "Os 0.000 3.158 2.152", "Os -2.732 -1.577 -2.165", "Os 2.735 -1.578 -2.165", "Os 0.001 3.158 -2.165", "Os 0.000 0.000 4.302", "Os 0.002 0.001 -4.312", "Os -1.365 -3.952 2.160", "Os 1.367 -3.952 2.159", "Os -4.105 0.794 2.160", "Os -2.739 3.160 2.159", "Os 1.368 -3.952 -2.171", "Os -2.738 3.161 -2.171", "Os 2.741 3.160 -2.171", "Os 4.107 0.794 -2.171", "Os 0.002 -4.741 -0.004"]}, "run_times": ["r²SCAN relaxation of the perfect crystal, in the DFT code (2 atoms): 24 s on 8 vCPUs (AMD EPYC).", "r²SCAN relaxation of a fault, with single points of it and of the perfect crystal, in the DFT code (12 atoms): 602 s on 16 vCPUs (AMD EPYC 9755).", "a search of a guest's sites and forms on the learned potential PET-MAD (144 atoms): 47 s on 16 vCPUs (Intel Xeon).", "r²SCAN runs of the wide cell without a guest, in the DFT code, 2 runs (144 atoms): 132 to 1,464 s each on 16 vCPUs (AMD EPYC, AMD EPYC 9755).", "r²SCAN relaxation and single point of a guest at one site, in the DFT code (144 atoms): 68 s on one H100.", "r²SCAN relaxation and single point of a guest at one site, in the DFT code, 4 runs (144 atoms): 2,372 to 3,049 s each on 32 vCPUs (AMD EPYC, AMD EPYC 9755, Intel Xeon).", "PBEsol search for the perfect crystal's volume, in the DFT code (2 atoms): 12 s on 8 vCPUs (AMD EPYC).", "PBEsol single points on r²SCAN's structures, in the DFT code, 3 runs (144 atoms): 946 to 2,900 s each on 16 vCPUs (AMD EPYC, AMD EPYC 9755, Intel Xeon).", "RPBE search for the perfect crystal's volume, in the DFT code (2 atoms): 15 s on 8 vCPUs (AMD EPYC).", "RPBE single points on r²SCAN's structures, in the DFT code, 3 runs (144 atoms): 741 to 2,867 s each on 16 vCPUs (AMD EPYC, AMD EPYC 9755, Intel Xeon)."]}